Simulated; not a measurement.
{"formula": "Sc3Zn4Si2", "space_group": "P-62m", "property": "relaxed structure and formation energy", "method": {"name": "r²SCAN", "program": "dft", "known_error": "On alloys and other crystals with few anions or none in our tests, it missed measured formation enthalpies by 0.05 eV per atom and volumes by 1.5% on average. Its competing phases and elements may have used any of our builds. Put on one zero, their energies agreed within 0.13 meV per atom in nine of ten, but about one magnetic run in fifty ended in another state."}, "notes": ["A learned potential took the relaxation's first steps, and DFT finished it. No distortion of lower symmetry was looked for, except any that an order of spins or orbitals brings, so the crystal may be unstable against one.", "The hull is built from a list of measured and predicted phases of these elements, in the same method. Most of those were relaxed by a learned potential and then loosely by DFT, which in a few left the potential's cell as it was.", "In our tests the cohesive energies of 22 transition metals missed by 0.4 eV per atom on average, and a compound carries its elements' errors in proportion.", "The states at the Fermi level are averaged over about 0.1 eV.", "A label such as Zn1 counts that element's sites, in the structure's order.", "The formation energy is relative to hcp Sc (ferromagnetic in r²SCAN, unlike the real metal; the moments lower that metal by about 40 meV per Sc atom), hcp Zn and diamond Si.", "Our list of phases has no other structure of this formula, so none was compared."], "structure": {"cell": {"a": 6.468, "c": 4.076}, "sites": [["Sc", "3f", 0.4314, 0, 0], ["Zn", "1a", 0, 0, 0], ["Zn", "3g", 0.757, 0, 0.5], ["Si", "2d", "1/3", "2/3", 0.5]], "relaxed_in": "r²SCAN", "before_relaxation": {"source": "a guess, made by putting other elements into another crystal's structure, and relaxing or resizing it with learned potentials", "space_group": "P-62m", "cell": {"a": 6.48, "c": 4.055}, "sites": [["Sc", "3f", 0.4256, 0, 0], ["Zn", "1a", 0, 0, 0], ["Zn", "3g", 0.7582, 0, 0.5], ["Si", "2d", "1/3", "2/3", 0.5]]}}, "values": {"formation_energy_eV_per_atom": -0.606, "energy_above_hull_meV_per_atom": 0, "cohesive_energy_eV_per_atom": 3.64, "band_gap_eV": 0.0, "states_at_fermi_level_per_eV_per_atom": 0.32, "unenhanced_sommerfeld_coefficient_mJ_per_K2_per_mol_of_atoms": 0.76, "density_g_per_cm3": 5.09, "volume_Å3_per_atom": 16.41, "magnetic_order": "none", "dimensions_of_bonding": 3, "is_polar": false, "nearest_neighbours_Å": {"Zn–Si": 2.5, "Zn–Zn": 2.57, "Sc–Zn": 2.79}, "neighbours": {"Sc": "7 Zn (1 at 2.79, 2 at 2.93 and 4 at 3.17 Å), 4 Si at 2.80 Å and 4 Sc at 3.32 Å", "Zn1": "6 Zn at 2.57 Å and 3 Sc at 2.79 Å", "Zn2": "2 Si at 2.50 Å, 4 Zn (2 at 2.57 and 2 at 2.72 Å) and 6 Sc (2 at 2.93 and 4 at 3.17 Å)", "Si": "3 Zn at 2.50 Å and 6 Sc at 2.80 Å"}, "shortest_distances_of_other_pairs_Å": {"Si–Si": 3.73}, "lowest_mixture_of_other_formulas": [{"formula": "ScSi", "space_group": "Cmcm", "share_of_atoms": 0.417, "formation_energy_eV_per_atom": -0.87, "structure_is_from": "the Materials Project"}, {"formula": "Sc6Zn23Si", "space_group": "Fm-3m", "share_of_atoms": 0.417, "formation_energy_eV_per_atom": -0.345, "structure_is_by_analogy": true}, {"formula": "ScZn3", "space_group": "Pnma", "share_of_atoms": 0.167, "formation_energy_eV_per_atom": -0.359, "structure_is_by_analogy": true}], "energy_above_that_mixture_meV_per_atom": -40}, "notes_on_the_results": {"notes": ["The relaxed crystal is itself among the listed phases, one built by analogy with a form of Sc₃Cu₄Si₂.", "No lower state came from starting with parallel spins."]}, "run_times": {"relaxation_and_ground_state": ["The learned potential PET-MAD, first guess at the structure, which DFT may not use (9 atoms): 12 s on 4 vCPUs (AMD EPYC).", "r²SCAN single point, 5 runs (9 atoms): from 16 s (324 k-points, light settings) to 26 s (324 k-points, spin-polarised, light settings) on 4 vCPUs (Intel Xeon), summing to 1.8 min.", "r²SCAN relaxation (9 atoms, 324 k-points, 5 steps): 29 s on 4 vCPUs (Intel Xeon).", "r²SCAN relaxation (9 atoms, 768 k-points, 4 steps): 18 s on 16 vCPUs (Intel Xeon).", "r²SCAN single point with band energies (9 atoms, 360 k-points, bands at 134 k-points): 31 s on 4 vCPUs (Intel Xeon).", "Together these used 17 vCPU-minutes."]}}